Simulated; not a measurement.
{"formula": "Ag3Zn4Ga", "space_group": "P4/mmm", "property": "relaxed structure and formation energy", "method": {"name": "r²SCAN", "program": "dft", "known_error": "On alloys and other crystals with few anions or none in our tests, it missed measured formation enthalpies by 0.05 eV per atom and volumes by 1.5% on average. Its competing phases and elements may have used any of our builds. Put on one zero, their energies agreed within 0.13 meV per atom in nine of ten, but about one magnetic run in fifty ended in another state."}, "notes": ["A learned potential took the relaxation's first steps, and DFT finished it. No distortion of lower symmetry was looked for, except any that an order of spins or orbitals brings, so the crystal may be unstable against one.", "The hull is built from a list of measured and predicted phases of these elements, in the same method. Most of those were relaxed by a learned potential and then loosely by DFT, which in a few left the potential's cell as it was.", "In our tests the cohesive energies of 22 transition metals missed by 0.4 eV per atom on average, and a compound carries its elements' errors in proportion.", "The states at the Fermi level are averaged over about 0.1 eV.", "A label such as Ag1 counts that element's sites, in the structure's order.", "The formation energy is relative to fcc Ag, hcp Zn and α-Ga.", "Our list of phases has no other structure of this formula, so none was compared."], "values": {"formation_energy_eV_per_atom": 0.02, "energy_above_hull_meV_per_atom": 65, "cohesive_energy_eV_per_atom": 2.15, "band_gap_eV": 0.0, "states_at_fermi_level_per_eV_per_atom": 0.31, "unenhanced_sommerfeld_coefficient_mJ_per_K2_per_mol_of_atoms": 0.72, "density_g_per_cm3": 8.67, "volume_Å3_per_atom": 15.68, "magnetic_order": "none", "dimensions_of_bonding": 3, "is_polar": false, "nearest_neighbours_Å": {"Ag–Zn": 2.79, "Zn–Ga": 2.8}, "neighbours": {"Ag1": "8 Zn at 2.79 Å and 4 Ag at 2.83 Å [cuboctahedron]", "Ag2": "8 Zn (4 at 2.79 and 4 at 2.82 Å) and 4 Ag at 2.83 Å [cuboctahedron]", "Zn1": "8 Ag at 2.79 Å and 4 Zn at 2.83 Å [cuboctahedron]", "Zn2": "4 Ga at 2.80 Å, 4 Ag at 2.82 Å and 4 Zn at 2.83 Å [cuboctahedron]", "Ga": "8 Zn at 2.80 Å and 4 Ga at 2.83 Å [cuboctahedron]"}, "shortest_distances_of_other_pairs_Å": {"Ag–Ga": 3.94}, "lowest_mixture_of_other_formulas": [{"formula": "Ag6Zn7", "space_group": "R-3m", "share_of_atoms": 0.65, "formation_energy_eV_per_atom": -0.052, "structure_is_from": "Alexandria"}, {"formula": "AgZn2", "space_group": "Fd-3m", "share_of_atoms": 0.225, "formation_energy_eV_per_atom": -0.048, "structure_is_by_analogy": true}, {"formula": "Ga", "share_of_atoms": 0.125}], "energy_above_that_mixture_meV_per_atom": 65}, "structure": {"cell": {"a": 2.833, "c": 15.635}, "sites": [["Ag", "1a", 0, 0, 0], ["Ag", "2g", 0, 0, 0.248], ["Zn", "2h", 0.5, 0.5, 0.1238], ["Zn", "2h", 0.5, 0.5, 0.3746], ["Ga", "1b", 0, 0, 0.5]], "relaxed_in": "r²SCAN", "before_relaxation": {"source": "a calculated one from the Alexandria database", "space_group": "P4/mmm", "cell": {"a": 2.89, "c": 15.691}, "sites": [["Ag", "1a", 0, 0, 0], ["Ag", "2g", 0, 0, 0.2482], ["Zn", "2h", 0.5, 0.5, 0.124], ["Zn", "2h", 0.5, 0.5, 0.3752], ["Ga", "1b", 0, 0, 0.5]]}}, "notes_on_the_results": {"notes": ["No lower state came from starting with parallel spins."]}, "run_times": {"relaxation_and_ground_state": ["The learned potential PET-MAD, first guess at the structure, which DFT may not use (8 atoms): 11 s on 4 vCPUs (Intel Xeon).", "r²SCAN single point, 5 runs (8 atoms): from 8 s (64 k-points, spin-polarised) to 14 s (324 k-points, spin-polarised, light settings) on 4 vCPUs (AMD EPYC), summing to 53 s.", "r²SCAN relaxation (8 atoms, 324 k-points, 5 steps): 17 s on 4 vCPUs (AMD EPYC).", "r²SCAN single point with band energies (8 atoms, 392 k-points, bands at 175 k-points): 21 s on 4 vCPUs (AMD EPYC).", "Together these used 6.8 vCPU-minutes."]}}